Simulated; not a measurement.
{"formula": "InAlSb2", "space_group": "R3m", "property": "self-trapping of a carrier as a small polaron", "of": {"carrier": "electron"}, "method": {"name": "r²SCAN+rVV10 supercell at one k-point, searched from several distortions in PBEsol, with the carrier's self-interaction avoided by taking its energy from an orbital of the distorted, neutral cell and its forces from a run with a twentieth of it", "program": "VASP 6.6.1, with our DFT code for the permittivities", "known_error": "In 34 cases in oxides and halides, of which only three were free holes, it agreed with measurement on whether a carrier traps itself."}, "notes": ["A starting distortion around a single atom was calculated for In and Al, and for no other element.", "The values leave out spin–orbit coupling.", "The remaining notes are on the crystal's structure and ground state.", "Without spin–orbit coupling, a narrow gap in r²SCAN+rVV10 of a compound of Sb, Te, Hg or Tl can be too wide as well as too narrow.", "With spin–orbit coupling a gap in r²SCAN+rVV10 is usually too narrow, so it needn't be nearer the real one than the gap without."], "values": {"trapping_energy_eV": 0.0}, "structure": {"cell": {"a": 4.48, "c": 21.959}, "sites": [["In", "3a", 0, 0, 0], ["Al", "3a", 0, 0, 0.4989], ["Sb", "3a", 0, 0, 0.1285], ["Sb", "3a", 0, 0, 0.6199]], "relaxed_in": "r²SCAN+rVV10", "starting_structure": "a calculated one from the Alexandria database"}, "ground_state": {"method": "r²SCAN+rVV10", "program": "our DFT code", "energy_above_hull_meV_per_atom": 15, "magnetic_order": "none"}, "notes_on_the_results": {"notes": ["The supercell has 48 atoms, and its images lie 11.9 Å apart. In that cell, at one mean-value k-point, away from Γ, VASP relaxed two starting distortions with PBEsol, in which none bound the electron, and then the likeliest of them with r²SCAN+rVV10. In r²SCAN+rVV10, at that k-point, the undistorted cell's lowest empty orbital is 50% on Sb, 35% on Al and 15% on In, counting only what lies within spheres about the atoms, which would miss much of it if it is s-like.", "No self-trapped electron was found. From the likeliest starting structure it spread too far to count as localised in both functionals, even when the forces that it exerts on the atoms were artificially increased. So the trapping energy is given as 0. A large polaron, wider than the cell, isn't ruled out.", "The remaining notes are on the crystal's structure and ground state.", "The crystal lies 15 meV per atom above another structure of this formula, one from Alexandria in space group I-42d."]}, "run_times": {"this_property": ["Our DFT code, r²SCAN single point, 2 runs (4 atoms): 4 s (108 k-points) and 7 s (338 k-points) on 4 vCPUs (AMD EPYC).", "Our DFT code, r²SCAN single point with band energies, 2 runs (4 atoms, 196 k-points): 6 s (bands at 3 k-points) and 10 s (bands at 98 k-points) on 4 vCPUs (AMD EPYC).", "Our DFT code, r²SCAN DFPT Γ-point phonons, permittivity and Born charges with their ground state (4 atoms, 196 k-points, 9×9×9 k-mesh for the density and further k-points of its own for the field's response): 57 s on 16 vCPUs (AMD EPYC)."]}}